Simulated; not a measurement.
{"formula": "V6PtGa", "space_group": "Pm-3", "property": "electric field gradients and quadrupole couplings", "method": {"name": "r²SCAN", "program": "dft", "known_error": "In our tests on 74 crystals, none a known magnet or with a U, 83 quadrupole couplings lay typically 10% from the measured ones, but small ones can be far off, and in four salts with nearly degenerate d orbitals Fe's Mössbauer splittings were mostly 1.6 to 3 times too large."}, "notes": ["The gradients are for atoms at rest. Vzz is the tensor's principal value of largest size. A coupling is the size of eQVzz/h, for the isotope's tabulated quadrupole moment Q (Stone, IAEA, INDC(NDS)-0833, 2021).", "Spin–orbit coupling is left out, which can move the gradients at and beside Pt. In our tests it moved some heavy elements' by next to nothing, and Bi's in Bi₂Se₃ by over half.", "The gradients are those of the magnetic state, whose order, uneven filling of the orbitals or slight distortion can give a site a gradient or an asymmetry that the structure's symmetry forbids. Where it makes a site's atoms differ, the largest is given. An NQR line leaves out the hyperfine field of that order, which would split it."], "caution": "Some of these results are doubtful; see the notes after them.", "values": {"sites": {"V": {"Vzz_1e21_V_per_m2": -1.78, "asymmetry": 0.74, "Vzz_axis": "along ⟨100⟩", "isotope": "51V", "quadrupole_coupling_size_MHz": 2.24, "highest_NQR_line_MHz": 0.451}, "Pt": {"Vzz_1e21_V_per_m2": null}, "Ga": {"Vzz_1e21_V_per_m2": 0.22, "asymmetry": 0.0, "isotope": "69Ga", "quadrupole_coupling_size_MHz": 0.896, "highest_NQR_line_MHz": 0.448}}}, "structure": {"cell": {"a": 4.781}, "sites": [["V", "6f", 0.2484, 0, 0.5], ["Pt", "1a", 0, 0, 0], ["Ga", "1b", 0.5, 0.5, 0.5]], "relaxed_in": "r²SCAN", "starting_structure": "a calculated one from the Open Quantum Materials Database"}, "ground_state": {"method": "r²SCAN", "program": "dft", "energy_above_hull_meV_per_atom": 9, "magnetic_order": "antiferromagnetic", "kind_of_order_is_decided_in_this_method": false}, "notes_on_the_results": {"notes": ["In 10²¹ V/m², Vzz comes out as +0.42 (asymmetry 0.00) at Pt. That isn't given as a value, since this run lacks the harder PAW data that we use for that element.", "By Löwdin's projections, V's d orbitals hold 3.99 electrons, and dxy + dx²−y² − (dxz + dyz)/2 − dz² is +0.17, with z along the axis of Vzz. These counts move charge from anions to cations, so they compare only between sites with like neighbours, and to about 0.03 electron. A positive imbalance makes Vzz more positive, but uneven p orbitals, which aren't counted, often outweigh it.", "At Ga, a coarser mesh of k-points may change the gradient by up to a quarter, or by 0.04 × 10²¹ V/m² where it is small.", "The remaining notes are on the crystal's structure and ground state.", "The magnetic order is undecided, since the lowest states are too close to rank with confidence. DFT often gives a metal weak moments that the real one lacks, so this one's may not be real.", "In its magnetic order, a distortion strains the crystal by up to 0.2%, which is averaged out in the structure that is given."]}, "run_times": {"this_property": ["r²SCAN single point with electric field gradients, 2 runs (8 atoms, spin-polarised): 1.9 min (2,000 k-points) and 3.8 min (3,456 k-points) on 16 vCPUs (AMD EPYC).", "r²SCAN single point (8 atoms, 864 k-points, spin-polarised): 53 s on 16 vCPUs (AMD EPYC).", "Together these used 1.8 vCPU-hours."]}}